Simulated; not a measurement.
{"material": "amorphous GeO₂ on 3C-SiC", "family": "amorphous insulators on silicon, germanium and other cubic channels", "design": {"channel": "3C-SiC", "host": "Ge", "guest": null, "share": 0.2, "nitrogen": 0}, "what": "one periodic stack of amorphous GeO₂ and 3C-SiC(001), with two interfaces", "formula": "C60Ge30O80Si70", "method": "A stack is periodic, with two abrupt interfaces on 3C-SiC(001), and has no native oxide, interlayer, hydrogen or fixed charge. Both of the channel's faces end in Si. The insulator has just enough extra anions to take the electrons of the faces' cut bonds. The insulator was melted and quenched between the faces by the learned potential PET-MAD, with every mass set to 25 u, under restraints that keep the channel whole, its back bonds free of anions, the anions apart and the film unpolarised. Then r²SCAN relaxed it for up to about eight steps at one k-point, with the channel's inner planes held, and lined up the two sides by the potentials at their atoms. The insulator's edges are medians over 6 cells of the glass alone, which PET-MAD quenched and r²SCAN relaxed. They are from PBE0 with 1/ε∞ of exact exchange, in one snapshot of PET-MAD's zero-point and 300 K vibrations. The channel's edges are HSE06's at r²SCAN's lattice, with the valence edge raised as spin–orbit coupling raises r²SCAN's. The code is our DFT code, but for the channel's lattice and spin–orbit shift and the glass's ε∞, which are VASP's.", "check_against_measurements": {"summary": "This method failed its check, against internal photoemission from one group on 12 channels and photoemission from seven groups on silicon. Between channels, a change in the insulator's conduction edge over the channel's valence edge was 0.68 eV off (root mean square), where 0.5 was allowed and predicting no change gives 0.70. A change of insulator was 0.69 eV off for electrons, against 0.64, and 0.87 for holes, against 0.92. Without silica, both were about twice as far off as predicting no change. Against internal photoemission, the conduction edges of insulators other than silica lay 0.5 eV too low on silicon, on average, and 0.5 eV too high on germanium. Barriers for holes were 0.7 eV too high on average, and Al₂O₃'s and HfO₂'s on silicon 0.9 to 2.3 eV too high. Nine of the alloy channels weren't compared, SiGe among them. The channel's gap, which the barrier for electrons subtracts, is unchecked, as are the density, the permittivity and the bonds.", "properties": {}}, "caveats": ["The potential feels no long-range field, and it sets where the ions near the interface end up, and so the interface's dipole. Melting eight pairs again in r²SCAN moved their mean barriers by up to 0.7 eV, and the standard errors leave that out.", "A stack has a gap if r²SCAN gives it over 0.3 eV at its one k-point. The others are averaged in, and the mean is unsound if they are the majority.", "By our own rule, a cell is partly crystallised if its cations' strongest Bragg peak is over half a perfect crystal's. Glassy ones have 0.15 to 0.4 of it, and some lie between.", "The hybrid's gaps of these glasses can miss those of real films by about 2 eV either way. Silica's is 9.9 eV against a measured 8.9 (Afanas'ev and Stesmans, 2000)."], "this_stack": {"electron_barrier_ev": 1.033, "hole_barrier_ev": 3.391, "r2scan_gap_at_one_k_point_ev": 2.041}, "mean_of_all_stacks": {"electron_barrier_ev": 0.73, "hole_barrier_ev": 3.694, "percent_with_a_gap": 80.0}, "partly_crystallised": false, "strongest_bragg_peak_of_the_cations": 0.235, "mean_atom_of_the_channel_faces": {"bonds_to_insulator_anions": 2.0, "bonds_to_insulator_cations": 0.0, "bonds_along_the_face": 0.0, "share_with_under_four_bonds": 0.0}, "largest_force_left_ev_angstrom": 0.074, "quench_ps": 14.1, "structure_from_learned_potential": {"lattice_angstrom": [[8.708, 4.354, 0.0], [-4.354, 8.708, 0.0], [0.0, 0.0, 32.646]], "sites_fractional": [["Si", 0.0272, 0.0016, 0.4026], ["Si", 0.2987, 0.1019, 0.3934], ["Si", 0.2028, 0.4, 0.3937], ["Si", 0.4798, 0.4884, 0.4022], ["Si", 0.3872, 0.7954, 0.396], ["Si", 0.6667, 0.8941, 0.4035], ["Si", 0.5733, 0.1899, 0.3994], ["Si", 0.9205, 0.3247, 0.4064], ["Si", 0.8262, 0.6188, 0.4066], ["Si", 0.1114, 0.7023, 0.3965], ["C", 0.2511, 0.2506, 0.362], ["C", 0.3471, 0.9476, 0.3635], ["C", 0.4504, 0.6434, 0.367], ["C", 0.5471, 0.3476, 0.3676], ["C", 0.6424, 0.0465, 0.3679], ["C", 0.7514, 0.7552, 0.3708], ["C", 0.8502, 0.4586, 0.3703], ["C", 0.9441, 0.1521, 0.3729], ["C", 0.0533, 0.8541, 0.366], ["C", 0.1526, 0.5521, 0.3634], ["Si", 0.0949, 0.1997, 0.3334], ["Si", 0.1983, 0.9, 0.3315], ["Si", 0.3023, 0.5992, 0.3319], ["Si", 0.4017, 0.3005, 0.3315], ["Si", 0.4987, 0.9983, 0.3321], ["Si", 0.6029, 0.6979, 0.3349], ["Si", 0.7013, 0.4015, 0.3356], ["Si", 0.798, 0.0998, 0.3362], ["Si", 0.8989, 0.8035, 0.3346], ["Si", 0.998, 0.5021, 0.3333], ["C", 0.15, 0.05, 0.3001], ["C", 0.45, 0.15, 0.3001], ["C", 0.35, 0.45, 0.3001], ["C", 0.65, 0.55, 0.3001], ["C", 0.55, 0.85, 0.3001], ["C", 0.85, 0.95, 0.3001], ["C", 0.75, 0.25, 0.3001], ["C", 0.05, 0.35, 0.3001], ["C", 0.95, 0.65, 0.3001], ["C", 0.25, 0.75, 0.3001], ["Si", 0.0, 0.0, 0.2667], ["Si", 0.3, 0.1, 0.2667], ["Si", 0.2, 0.4, 0.2667], ["Si", 0.5, 0.5, 0.2667], ["Si", 0.4, 0.8, 0.2667], ["Si", 0.7, 0.9, 0.2667], ["Si", 0.6, 0.2, 0.2667], ["Si", 0.9, 0.3, 0.2667], ["Si", 0.8, 0.6, 0.2667], ["Si", 0.1, 0.7, 0.2667], ["C", 0.25, 0.25, 0.2334], ["C", 0.35, 0.95, 0.2334], ["C", 0.45, 0.65, 0.2334], ["C", 0.55, 0.35, 0.2334], ["C", 0.65, 0.05, 0.2334], ["C", 0.75, 0.75, 0.2334], ["C", 0.85, 0.45, 0.2334], ["C", 0.95, 0.15, 0.2334], ["C", 0.05, 0.85, 0.2334], ["C", 0.15, 0.55, 0.2334], ["Si", 0.1, 0.2, 0.2001], ["Si", 0.2, 0.9, 0.2001], ["Si", 0.3, 0.6, 0.2001], ["Si", 0.4, 0.3, 0.2001], ["Si", 0.5, 1.0, 0.2001], ["Si", 0.6, 0.7, 0.2001], ["Si", 0.7, 0.4, 0.2001], ["Si", 0.8, 0.1, 0.2001], ["Si", 0.9, 0.8, 0.2001], ["Si", 1.0, 0.5, 0.2001], ["C", 0.15, 0.05, 0.1667], ["C", 0.45, 0.15, 0.1667], ["C", 0.35, 0.45, 0.1667], ["C", 0.65, 0.55, 0.1667], ["C", 0.55, 0.85, 0.1667], ["C", 0.85, 0.95, 0.1667], ["C", 0.75, 0.25, 0.1667], ["C", 0.05, 0.35, 0.1667], ["C", 0.95, 0.65, 0.1667], ["C", 0.25, 0.75, 0.1667], ["Si", 0.0, 0.0, 0.1334], ["Si", 0.3, 0.1, 0.1334], ["Si", 0.2, 0.4, 0.1334], ["Si", 0.5, 0.5, 0.1334], ["Si", 0.4, 0.8, 0.1334], ["Si", 0.7, 0.9, 0.1334], ["Si", 0.6, 0.2, 0.1334], ["Si", 0.9, 0.3, 0.1334], ["Si", 0.8, 0.6, 0.1334], ["Si", 0.1, 0.7, 0.1334], ["C", 0.25, 0.25, 0.1], ["C", 0.35, 0.95, 0.1], ["C", 0.45, 0.65, 0.1], ["C", 0.55, 0.35, 0.1], ["C", 0.65, 0.05, 0.1], ["C", 0.75, 0.75, 0.1], ["C", 0.85, 0.45, 0.1], ["C", 0.95, 0.15, 0.1], ["C", 0.05, 0.85, 0.1], ["C", 0.15, 0.55, 0.1], ["Si", 0.0993, 0.2014, 0.0633], ["Si", 0.2006, 0.9016, 0.0657], ["Si", 0.301, 0.5962, 0.0682], ["Si", 0.397, 0.2956, 0.0656], ["Si", 0.4998, 0.9985, 0.0667], ["Si", 0.5999, 0.7003, 0.068], ["Si", 0.6997, 0.4015, 0.067], ["Si", 0.8027, 0.1034, 0.0656], ["Si", 0.8986, 0.8045, 0.0679], ["Si", 0.9978, 0.5037, 0.068], ["C", 0.1501, 0.0513, 0.0253], ["C", 0.4479, 0.1443, 0.0314], ["C", 0.3469, 0.4471, 0.033], ["C", 0.6473, 0.5525, 0.0348], ["C", 0.5518, 0.8474, 0.0345], ["C", 0.8513, 0.9515, 0.0329], ["C", 0.752, 0.2555, 0.0316], ["C", 0.0452, 0.3597, 0.0328], ["C", 0.9468, 0.6556, 0.036], ["C", 0.253, 0.745, 0.0363], ["Si", 0.9956, 0.9717, 0.9947], ["Si", 0.3219, 0.0662, 0.9926], ["Si", 0.1893, 0.4237, 0.0001], ["Si", 0.5013, 0.4941, 0.0019], ["Si", 0.4057, 0.7788, 0.0036], ["Si", 0.6975, 0.906, 0.0013], ["Si", 0.5994, 0.2005, 0.0005], ["Si", 0.8901, 0.3389, 0.9987], ["Si", 0.793, 0.6196, 0.0034], ["Si", 0.1011, 0.6995, 0.0054], ["O", 0.7763, 0.5894, 0.5284], ["Ge", 0.7802, 0.6124, 0.8121], ["O", 0.8108, 0.1887, 0.8837], ["O", 0.2698, 0.488, 0.5577], ["O", 0.503, 0.7197, 0.7338], ["O", 0.7319, 0.9481, 0.4456], ["Ge", 0.4986, 0.3233, 0.637], ["O", 0.4774, 0.4703, 0.7701], ["O", 0.4417, 0.218, 0.7344], ["O", 0.8321, 0.2665, 0.8021], ["Ge", 0.6362, 0.8193, 0.7152], ["O", 0.851, 0.3781, 0.4491], ["O", 0.7498, 0.6493, 0.45], ["Ge", 0.2088, 0.9129, 0.5571], ["O", 0.4906, 0.4462, 0.6768], ["O", 0.2055, 0.3304, 0.961], ["O", 0.317, 0.005, 0.5896], ["O", 0.6093, 0.0697, 0.5163], ["O", 0.619, 0.1937, 0.6469], ["Ge", 0.9923, 0.193, 0.6141], ["O", 0.1436, 0.165, 0.7814], ["O", 0.0505, 0.4101, 0.5065], ["Ge", 0.1008, 0.4266, 0.5579], ["Ge", 0.8234, 0.3623, 0.7563], ["Ge", 0.8282, 0.5044, 0.5738], ["O", 0.1421, 0.0161, 0.5178], ["O", 0.9829, 0.3465, 0.7331], ["Ge", 0.1582, 0.4409, 0.8549], ["O", 0.589, 0.79, 0.5059], ["O", 0.1687, 0.6177, 0.8647], ["O", 0.1018, 0.0912, 0.6457], ["O", 0.2891, 0.3425, 0.8784], ["O", 0.9828, 0.9272, 0.4448], ["Ge", 0.9402, 0.1477, 0.9189], ["O", 0.7265, 0.5436, 0.6168], ["O", 0.2501, 0.7497, 0.4219], ["O", 0.0011, 0.5478, 0.5844], ["O", 0.4527, 0.6381, 0.9781], ["Ge", 0.137, 0.3285, 0.7591], ["O", 0.8596, 0.3313, 0.5589], ["O", 0.8074, 0.809, 0.7316], ["O", 0.4202, 0.2802, 0.5069], ["O", 0.8912, 0.0595, 0.5941], ["O", 0.3533, 0.9948, 0.6765], ["Ge", 0.1661, 0.9884, 0.7732], ["Ge", 0.7692, 0.2163, 0.6758], ["O", 0.7455, 0.76, 0.978], ["Ge", 0.2409, 0.2322, 0.9184], ["O", 0.1257, 0.8959, 0.8179], ["Ge", 0.9843, 0.9986, 0.4941], ["Ge", 0.4213, 0.4091, 0.5444], ["O", 0.5646, 0.4847, 0.4438], ["O", 0.8614, 0.8971, 0.5191], ["O", 0.1161, 0.2664, 0.5823], ["O", 0.8526, 0.0726, 0.6938], ["Ge", 0.4688, 0.6478, 0.7817], ["O", 0.2975, 0.6912, 0.7943], ["Ge", 0.9235, 0.9131, 0.7038], ["Ge", 0.5821, 0.222, 0.4898], ["O", 0.8994, 0.1538, 0.4898], ["Ge", 0.6648, 0.5436, 0.4864], ["O", 0.007, 0.3695, 0.8739], ["Ge", 0.4228, 0.3917, 0.7245], ["Ge", 0.8886, 0.3268, 0.502], ["O", 0.5267, 0.3786, 0.5863], ["Ge", 0.1333, 0.7157, 0.82], ["O", 0.7114, 0.3092, 0.7182], ["O", 0.6275, 0.7933, 0.6628], ["O", 0.9482, 0.6834, 0.8153], ["O", 0.6866, 0.3617, 0.5059], ["O", 0.657, 0.2082, 0.4413], ["O", 0.5503, 0.3493, 0.9778], ["O", 0.3306, 0.4465, 0.4213], ["O", 0.9503, 0.8308, 0.657], ["O", 0.1093, 0.1229, 0.9018], ["O", 0.3351, 0.2534, 0.6366], ["Ge", 0.9273, 0.8874, 0.6066], ["O", 0.2428, 0.4015, 0.7222], ["O", 0.6154, 0.6953, 0.813], ["O", 0.1465, 0.4399, 0.8016], ["O", 0.6466, 0.0521, 0.9779], ["O", 0.8375, 0.4845, 0.9776], ["O", 0.9827, 0.6493, 0.4227], ["O", 0.0733, 0.9229, 0.732], ["O", 0.4277, 0.1456, 0.4215], ["Ge", 0.8463, 0.3323, 0.8518], ["O", 0.0787, 0.3467, 0.4211], ["O", 0.145, 0.5684, 0.9784], ["O", 0.0756, 0.8299, 0.5818], ["O", 0.596, 0.9909, 0.7243], ["O", 0.3586, 0.9096, 0.9768], ["O", 0.7575, 0.4884, 0.8521], ["O", 0.4958, 0.5583, 0.5188], ["O", 0.3398, 0.9661, 0.7629], ["O", 0.0614, 0.8286, 0.9774], ["O", 0.5187, 0.8413, 0.4225], ["Ge", 0.7, 0.9265, 0.4979], ["O", 0.3066, 0.7905, 0.5305], ["O", 0.7768, 0.5315, 0.7644], ["Ge", 0.4275, 0.0462, 0.7229], ["Ge", 0.6606, 0.7124, 0.6178], ["O", 0.1697, 0.0654, 0.4214], ["O", 0.94, 0.2655, 0.9582], ["O", 0.3538, 0.1306, 0.9464], ["O", 0.5018, 0.7189, 0.592], ["Ge", 0.2778, 0.0846, 0.6366], ["Ge", 0.4682, 0.7286, 0.5403], ["O", 0.8894, 0.3008, 0.644], ["O", 0.9149, 0.0087, 0.9517], ["O", 0.7786, 0.8056, 0.5891]]}, "structure_after_r2scan": {"lattice_angstrom": [[8.708, 4.354, 0.0], [-4.354, 8.708, 0.0], [0.0, 0.0, 32.646]], "sites_fractional": [["Si", 0.0297, 0.9993, 0.4024], ["Si", 0.3012, 0.1021, 0.3938], ["Si", 0.2039, 0.4001, 0.3941], ["Si", 0.483, 0.4837, 0.4028], ["Si", 0.3903, 0.7954, 0.3964], ["Si", 0.6702, 0.8926, 0.4022], ["Si", 0.5771, 0.1881, 0.3984], ["Si", 0.9202, 0.3234, 0.4068], ["Si", 0.8272, 0.6195, 0.4041], ["Si", 0.1126, 0.7027, 0.3963], ["C", 0.2522, 0.2507, 0.3624], ["C", 0.3482, 0.9475, 0.3638], ["C", 0.453, 0.642, 0.3679], ["C", 0.5481, 0.3459, 0.3673], ["C", 0.6436, 0.0448, 0.3673], ["C", 0.7522, 0.755, 0.3694], ["C", 0.8496, 0.4567, 0.3706], ["C", 0.9438, 0.1507, 0.3736], ["C", 0.0545, 0.8537, 0.3655], ["C", 0.1534, 0.5515, 0.3637], ["Si", 0.0963, 0.1998, 0.3338], ["Si", 0.1997, 0.9003, 0.3316], ["Si", 0.3035, 0.5987, 0.3324], ["Si", 0.4017, 0.3003, 0.3316], ["Si", 0.4988, 0.9981, 0.3321], ["Si", 0.6028, 0.6976, 0.3347], ["Si", 0.7011, 0.4007, 0.3353], ["Si", 0.7985, 0.0992, 0.336], ["Si", 0.9002, 0.8037, 0.3341], ["Si", 0.9992, 0.5016, 0.3334], ["C", 0.15, 0.05, 0.3001], ["C", 0.45, 0.15, 0.3001], ["C", 0.35, 0.45, 0.3001], ["C", 0.65, 0.55, 0.3001], ["C", 0.55, 0.85, 0.3001], ["C", 0.85, 0.95, 0.3001], ["C", 0.75, 0.25, 0.3001], ["C", 0.05, 0.35, 0.3001], ["C", 0.95, 0.65, 0.3001], ["C", 0.25, 0.75, 0.3001], ["Si", 0.0, 0.0, 0.2667], ["Si", 0.3, 0.1, 0.2667], ["Si", 0.2, 0.4, 0.2667], ["Si", 0.5, 0.5, 0.2667], ["Si", 0.4, 0.8, 0.2667], ["Si", 0.7, 0.9, 0.2667], ["Si", 0.6, 0.2, 0.2667], ["Si", 0.9, 0.3, 0.2667], ["Si", 0.8, 0.6, 0.2667], ["Si", 0.1, 0.7, 0.2667], ["C", 0.25, 0.25, 0.2334], ["C", 0.35, 0.95, 0.2334], ["C", 0.45, 0.65, 0.2334], ["C", 0.55, 0.35, 0.2334], ["C", 0.65, 0.05, 0.2334], ["C", 0.75, 0.75, 0.2334], ["C", 0.85, 0.45, 0.2334], ["C", 0.95, 0.15, 0.2334], ["C", 0.05, 0.85, 0.2334], ["C", 0.15, 0.55, 0.2334], ["Si", 0.1, 0.2, 0.2001], ["Si", 0.2, 0.9, 0.2001], ["Si", 0.3, 0.6, 0.2001], ["Si", 0.4, 0.3, 0.2001], ["Si", 0.5, 1.0, 0.2001], ["Si", 0.6, 0.7, 0.2001], ["Si", 0.7, 0.4, 0.2001], ["Si", 0.8, 0.1, 0.2001], ["Si", 0.9, 0.8, 0.2001], ["Si", 1.0, 0.5, 0.2001], ["C", 0.15, 0.05, 0.1667], ["C", 0.45, 0.15, 0.1667], ["C", 0.35, 0.45, 0.1667], ["C", 0.65, 0.55, 0.1667], ["C", 0.55, 0.85, 0.1667], ["C", 0.85, 0.95, 0.1667], ["C", 0.75, 0.25, 0.1667], ["C", 0.05, 0.35, 0.1667], ["C", 0.95, 0.65, 0.1667], ["C", 0.25, 0.75, 0.1667], ["Si", 0.0, 0.0, 0.1334], ["Si", 0.3, 0.1, 0.1334], ["Si", 0.2, 0.4, 0.1334], ["Si", 0.5, 0.5, 0.1334], ["Si", 0.4, 0.8, 0.1334], ["Si", 0.7, 0.9, 0.1334], ["Si", 0.6, 0.2, 0.1334], ["Si", 0.9, 0.3, 0.1334], ["Si", 0.8, 0.6, 0.1334], ["Si", 0.1, 0.7, 0.1334], ["C", 0.25, 0.25, 0.1], ["C", 0.35, 0.95, 0.1], ["C", 0.45, 0.65, 0.1], ["C", 0.55, 0.35, 0.1], ["C", 0.65, 0.05, 0.1], ["C", 0.75, 0.75, 0.1], ["C", 0.85, 0.45, 0.1], ["C", 0.95, 0.15, 0.1], ["C", 0.05, 0.85, 0.1], ["C", 0.15, 0.55, 0.1], ["Si", 0.0995, 0.2014, 0.0635], ["Si", 0.201, 0.9005, 0.0659], ["Si", 0.3008, 0.5956, 0.068], ["Si", 0.3972, 0.2956, 0.0657], ["Si", 0.5004, 0.998, 0.0669], ["Si", 0.5999, 0.7, 0.068], ["Si", 0.7001, 0.4013, 0.0668], ["Si", 0.8028, 0.1032, 0.0657], ["Si", 0.8988, 0.8036, 0.068], ["Si", 0.9983, 0.5027, 0.0676], ["C", 0.1507, 0.0513, 0.0258], ["C", 0.449, 0.1439, 0.0322], ["C", 0.3467, 0.4461, 0.0328], ["C", 0.6473, 0.5523, 0.035], ["C", 0.5515, 0.8469, 0.0346], ["C", 0.8514, 0.9509, 0.0334], ["C", 0.7529, 0.2549, 0.0315], ["C", 0.0462, 0.3583, 0.0321], ["C", 0.9469, 0.6551, 0.0362], ["C", 0.253, 0.7444, 0.0365], ["Si", 0.9969, 0.9707, 0.9962], ["Si", 0.3231, 0.0644, 0.9945], ["Si", 0.1901, 0.4229, 0.9994], ["Si", 0.5014, 0.4939, 0.0022], ["Si", 0.4055, 0.7781, 0.0038], ["Si", 0.6979, 0.9052, 0.0018], ["Si", 0.5995, 0.2, 0.0009], ["Si", 0.8905, 0.3384, 0.9984], ["Si", 0.7932, 0.6192, 0.0037], ["Si", 0.101, 0.699, 0.0057], ["O", 0.8156, 0.5574, 0.5222], ["Ge", 0.8132, 0.5906, 0.8061], ["O", 0.8262, 0.1803, 0.882], ["O", 0.2994, 0.4657, 0.5613], ["O", 0.5354, 0.6875, 0.728], ["O", 0.7472, 0.9372, 0.4436], ["Ge", 0.5334, 0.2915, 0.6355], ["O", 0.5131, 0.4427, 0.7677], ["O", 0.4781, 0.1863, 0.7346], ["O", 0.8709, 0.2449, 0.8005], ["Ge", 0.673, 0.789, 0.7132], ["O", 0.8578, 0.379, 0.4524], ["O", 0.7438, 0.6377, 0.4467], ["Ge", 0.2373, 0.891, 0.5545], ["O", 0.5304, 0.4134, 0.6757], ["O", 0.2071, 0.3386, 0.958], ["O", 0.3453, 0.9801, 0.5881], ["O", 0.6231, 0.0522, 0.514], ["O", 0.6519, 0.1599, 0.646], ["Ge", 0.0296, 0.162, 0.6167], ["O", 0.1775, 0.1359, 0.7788], ["O", 0.0847, 0.3833, 0.5078], ["Ge", 0.1312, 0.4029, 0.5592], ["Ge", 0.8601, 0.3338, 0.7539], ["Ge", 0.855, 0.4845, 0.5705], ["O", 0.1649, 0.9978, 0.5174], ["O", 0.0185, 0.3167, 0.7302], ["Ge", 0.1846, 0.4189, 0.8525], ["O", 0.6213, 0.7731, 0.5074], ["O", 0.203, 0.596, 0.8606], ["O", 0.1403, 0.0626, 0.6483], ["O", 0.3093, 0.3192, 0.8773], ["O", 0.998, 0.9144, 0.4444], ["Ge", 0.9469, 0.1437, 0.9204], ["O", 0.7479, 0.5187, 0.6129], ["O", 0.2515, 0.7501, 0.4216], ["O", 0.0261, 0.5236, 0.5842], ["O", 0.453, 0.6377, 0.9784], ["Ge", 0.1715, 0.2998, 0.7568], ["O", 0.8839, 0.309, 0.5575], ["O", 0.8433, 0.7754, 0.7302], ["O", 0.432, 0.2612, 0.5072], ["O", 0.9294, 0.0292, 0.5961], ["O", 0.3953, 0.9608, 0.6752], ["Ge", 0.2015, 0.9604, 0.7709], ["Ge", 0.8011, 0.1797, 0.6753], ["O", 0.7461, 0.7598, 0.9785], ["Ge", 0.2493, 0.2259, 0.9197], ["O", 0.1616, 0.8688, 0.8156], ["Ge", 0.0073, 0.9877, 0.4928], ["Ge", 0.4492, 0.3899, 0.5441], ["O", 0.5664, 0.4627, 0.4449], ["O", 0.8808, 0.895, 0.5189], ["O", 0.1452, 0.2431, 0.5844], ["O", 0.8858, 0.0354, 0.6924], ["Ge", 0.5013, 0.6212, 0.7768], ["O", 0.3295, 0.6619, 0.7889], ["Ge", 0.9604, 0.8773, 0.7019], ["Ge", 0.5927, 0.2045, 0.4881], ["O", 0.9305, 0.1459, 0.4845], ["Ge", 0.6937, 0.5087, 0.482], ["O", 0.0281, 0.3636, 0.8719], ["Ge", 0.46, 0.3589, 0.7228], ["Ge", 0.9166, 0.3131, 0.5022], ["O", 0.5549, 0.3471, 0.5854], ["Ge", 0.167, 0.6888, 0.8157], ["O", 0.7449, 0.2697, 0.7183], ["O", 0.6751, 0.7772, 0.6604], ["O", 0.9831, 0.657, 0.8095], ["O", 0.6953, 0.3376, 0.5077], ["O", 0.6683, 0.1996, 0.4394], ["O", 0.5503, 0.3489, 0.9783], ["O", 0.3321, 0.4462, 0.4215], ["O", 0.9906, 0.7961, 0.6555], ["O", 0.1161, 0.1177, 0.9039], ["O", 0.3705, 0.2212, 0.6385], ["Ge", 0.9632, 0.8546, 0.6052], ["O", 0.2803, 0.3699, 0.7202], ["O", 0.6503, 0.6775, 0.8053], ["O", 0.1773, 0.4112, 0.7991], ["O", 0.6469, 0.0512, 0.9786], ["O", 0.8369, 0.4844, 0.9779], ["O", 0.9818, 0.6499, 0.4218], ["O", 0.1097, 0.8887, 0.7303], ["O", 0.4322, 0.145, 0.4214], ["Ge", 0.8708, 0.3175, 0.8496], ["O", 0.0778, 0.3487, 0.4212], ["O", 0.1448, 0.5688, 0.9787], ["O", 0.1102, 0.8005, 0.5797], ["O", 0.6333, 0.9587, 0.7252], ["O", 0.3575, 0.909, 0.9774], ["O", 0.7802, 0.4721, 0.8465], ["O", 0.5277, 0.5389, 0.521], ["O", 0.375, 0.9361, 0.7613], ["O", 0.0613, 0.8285, 0.9781], ["O", 0.5226, 0.8434, 0.4226], ["Ge", 0.7203, 0.9136, 0.4957], ["O", 0.3369, 0.7713, 0.5281], ["O", 0.8129, 0.504, 0.7592], ["Ge", 0.4655, 0.0153, 0.7218], ["Ge", 0.6909, 0.6901, 0.6154], ["O", 0.1707, 0.0673, 0.4214], ["O", 0.9378, 0.2714, 0.9562], ["O", 0.3612, 0.1321, 0.9492], ["O", 0.5303, 0.7085, 0.5918], ["Ge", 0.3145, 0.0525, 0.6364], ["Ge", 0.4978, 0.7095, 0.5396], ["O", 0.9217, 0.2686, 0.6452], ["O", 0.9156, 0.0093, 0.9534], ["O", 0.8178, 0.771, 0.5866]]}, "definitions": "The barrier for holes is the channel's valence edge less the insulator's, and that for electrons is the insulator's conduction edge less the channel's. By our own rule, the glass's valence edge passes over one filled level for every 20 anions, which in oxides usually puts it 0.2 to 0.7 eV under the highest, and with nitrogen can put it further. Its conduction edge passes over up to as many empty levels that are spread over fewer than ten atoms.", "run_times": ["r²SCAN and HSE06 on the channel's crystal in our DFT code (8 atoms): 9 s on 16 vCPUs (AMD EPYC).", "melt, quench and vibrations of the glass with PET-MAD, 6 runs (114 atoms): 2,234 to 2,953 s each on 4 vCPUs (AMD EPYC).", "r²SCAN relaxation of the glass in our DFT code, 6 runs (114 atoms): 148 to 634 s each on 16 vCPUs (AMD EPYC, Intel Xeon).", "levels of the glass in our DFT code, once with HSE06 and twice with dielectric-dependent PBE0, 6 runs (114 atoms): 408 to 4,064 s each on 16 vCPUs (AMD EPYC, Intel Xeon).", "melt and quench of the insulator on the channel with PET-MAD, 10 runs (240 atoms): 772 to 3,277 s each on 16 vCPUs (AMD EPYC, Intel Xeon).", "r²SCAN relaxation of the stack in our DFT code, 10 runs (240 atoms): 94 to 391 s each on 16 vCPUs (AMD EPYC, Intel Xeon)."]}